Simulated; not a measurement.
{"formula": "Sc7SiS5", "space_group": "Cmcm", "property": "electric field gradients and quadrupole couplings", "method": {"name": "r²SCAN", "program": "dft", "known_error": "In our tests on 74 crystals, 83 quadrupole couplings of various elements lay typically 10% from the measured ones, and within 25% four times in five, though small ones can be far off."}, "notes": ["The gradients are for atoms at rest. Vzz is the tensor's principal value of largest size. A coupling is the size of eQVzz/h, for the isotope's tabulated quadrupole moment Q (Stone, IAEA, INDC(NDS)-0833, 2021). A site's number counts its element's sites in the structure's order."], "caution": "Some of these results are doubtful; see the notes after them.", "structure": {"cell": {"a": 3.694, "b": 12.069, "c": 21.541}, "sites": [["Sc", "4c", 0, 0.4659, 0.25], ["Sc", "8f", 0, 0.0952, 0.6174], ["Sc", "8f", 0, 0.1854, 0.1787], ["Sc", "8f", 0, 0.3616, 0.5372], ["Si", "4c", 0, 0.8052, 0.25], ["S", "4a", 0, 0, 0], ["S", "8f", 0, 0.2752, 0.0725], ["S", "8f", 0, 0.4521, 0.6432]], "relaxed_in": "r²SCAN", "starting_structure": "a calculated one from the Alexandria database"}, "values": {"sites": {"Sc1": {"Vzz_1e21_V_per_m2": -0.97, "asymmetry": 0.47, "Vzz_axis": "along a", "isotope": "45Sc", "quadrupole_coupling_size_MHz": 5.18, "highest_NQR_line_MHz": 1.08}, "Sc2": {"Vzz_1e21_V_per_m2": 1.03, "asymmetry": 0.03, "Vzz_axis": "towards a neighbouring S", "isotope": "45Sc", "quadrupole_coupling_size_MHz": 5.5, "highest_NQR_line_MHz": 1.18}, "Sc3": {"Vzz_1e21_V_per_m2": -1.09, "asymmetry": 0.2, "Vzz_axis": "at 50° to its shortest bond (to S)", "isotope": "45Sc", "quadrupole_coupling_size_MHz": 5.79, "highest_NQR_line_MHz": 1.24}, "Sc4": {"Vzz_1e21_V_per_m2": -0.97, "asymmetry": 0.05, "Vzz_axis": "towards a neighbouring S", "isotope": "45Sc", "quadrupole_coupling_size_MHz": 5.16, "highest_NQR_line_MHz": 1.11}, "Si": {"Vzz_1e21_V_per_m2": 2.23, "asymmetry": 0.83}, "S1": {"Vzz_1e21_V_per_m2": 0.8, "asymmetry": 0.35, "isotope": "33S", "quadrupole_coupling_size_MHz": 1.33, "highest_NQR_line_MHz": 0.681}, "S2": {"Vzz_1e21_V_per_m2": -0.9, "asymmetry": 0.03, "isotope": "33S", "quadrupole_coupling_size_MHz": 1.51, "highest_NQR_line_MHz": 0.755}, "S3": {"Vzz_1e21_V_per_m2": -1.33, "asymmetry": 0.16, "isotope": "33S", "quadrupole_coupling_size_MHz": 2.24, "highest_NQR_line_MHz": 1.12}}}, "ground_state": {"method": "r²SCAN", "program": "dft", "energy_above_hull_meV_per_atom": 15, "magnetic_order": "none"}, "notes_on_the_results": {"notes": ["At Si, S1, S2 and S3, a coarser mesh of k-points may change the gradient by up to a quarter, or by 0.04 × 10²¹ V/m² where it is small.", "Where the asymmetry is near 1, Vzz's sign and axis say little."]}, "run_times": {"this_property": ["r²SCAN single point with electric field gradients, 2 runs (26 atoms): 18 s (160 k-points) and 32 s (300 k-points) on 16 vCPUs (AMD EPYC)."]}}